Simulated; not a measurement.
{"property": "core-level binding energies and their shifts (XPS)", "surface": "Si(100)-(2×1), with one Cl on each dimer atom", "species": "benzaldehyde (benzaldehyde), after a reaction on the surface. Its O is bonded to 1 Si of the surface; 1 of its C is bonded to 1 Si of the surface. It has gone into one of the slab's bonds. Within the slab 1 Si–Si bond opened.", "structure_from": "r²SCAN+rVV10 in our DFT code relaxed it, after a search with a learned potential. That search was for the whole adsorbate and met this product on the way, so other products may lie lower, and the barrier to it wasn't calculated. In that functional it lies at -0.97 eV from the clean slab and the free adsorbate.", "series": ["Core levels of the products of the adsorption of aldehydes and ketones on Si(100)-(2×1), with one Cl on each dimer atom, changing the groups on the carbonyl", "Core levels of the products of the adsorption of substituted benzenes on Si(100)-(2×1), with one Cl on each dimer atom, changing the substituent", "Core levels of the products of the adsorption of benzaldehyde on Si(100), changing how the surface is ended"], "slab": "The slab was cut from the bulk crystal, with 7 atomic layers and an H-capped back. The lowest 2 layers and their H are held. Here its cell has 56 Si, 22 H, 8 Cl, O and 7 C in all, on 1.18 nm², which makes 0.85 of the added species per nm².", "definition": "A binding energy is the energy that takes one electron out of that atom's core shell, with the other electrons relaxed and the nuclei held, as in the main line of an X-ray photoelectron spectrum (XPS). It counts from the clean face's vacuum level, with the substrate's own lines held where they are on the clean face, as spectra are aligned in practice. A measured spectrum counts from the sample's Fermi level, and so lies several eV lower, so it's the distances between the lines here, the substrate's included, that compare with one. A shift is this line less the other, so that a positive one is a higher binding energy. Its initial-state part is the change in the depth of the shell's Kohn–Sham level without a hole, and its final-state part is the rest, which is negative where the hole is better screened. Satellites, multiplets and vibrations are left out.", "method": "Plane-wave PAW DFT in VASP 6.6.1, in r²SCAN, HSE06 and PBEsol, all on that one structure, with a cutoff of 450 eV, real-space projectors, Gaussian smearing of 0.05 eV, a shifted 2×2 mesh, and the Coulomb kernel cut off across the vacuum. The PAW files are Si_GW, H, Cl_GW, O and C. Each energy is the difference of two self-consistent total energies, with and without the hole (ΔSCF). The hole is spherical and has no spin, and the rest of the core is frozen. The runs have no spin. The electron leaves the slab. Our own classical correction turns the thin slab, with a hole in every cell, into a thick solid with one hole. It treats the hole as a charge in a layered dielectric (after Komsa and Pasquarello, Phys. Rev. Lett. 110, 095505, 2013), whose permittivity is the slab's own answer to a field in r²SCAN. With a hole the bands' fillings are held, with few or no empty bands, so VASP's warnings of too few bands and of their order are expected. The energy is minimised until a step gains under 3 meV, or for at most 16 steps (twice, if those still gain over 30), in PBEsol from the ground state's orbitals, and then in each other functional from the last one's. That aims at the state which grows out of the ground state, though where the hole pulls an empty level down, electrons can drift into it. HSE06 took one point of that mesh, plus r²SCAN's change from there to the whole mesh. Charges are Bader's, from critic2, and count the hole's own. They're only a rough guide to a shift, since a hole makes its atom's basin swell, and the border between two atoms of one element moves easily. So a species' gain of Bader electrons overstates what the hole draws from the slab, most of all where its atom is bonded to the surface. A bond here is a distance within about 0.4 Å of the sum of two covalent radii.", "scale": "The calculation gives only differences, so each functional is made to match one measured line of each element, which no shift depends on: O 1s at 539.9 eV in H2O gas (as given by Ozaki et al., 2016); C 1s at 290.84 eV in CH4 gas (as given by Wang and Chong, 2025); Si 2p3/2 at 107.1 eV in SiH4 gas (our estimate from the 107.3 eV that Ozaki et al., 2016 give for Si 2p, which we take for the doublet's centre).", "known_errors": "Our lab check was on bare and ended faces of Si, Ge, diamond and SiC, small organic molecules on Si and Ge, and bare III–V faces. r²SCAN missed 31 measured shifts between two lines of one element in one sample by 0.12 eV on average, or 25% of their mean size (HSE06 by 0.12 eV and PBEsol by 0.14 eV), and by 0.6 at most, and had the right sign in 24 of the 25 of 0.2 eV or more. It missed 6 distances between lines of unlike elements by 0.17 eV on average, or 0.06% (HSE06 by 0.16 eV and PBEsol by 0.24 eV), and by 0.3 at most. In a change of those from one species or surface to another it missed by 0.23 eV, or 25% of the changes' mean size. That met our own marks. It had no case like this one, with such a species on this sort of substrate, so these values' errors may be larger. On the molecules by which we chose the PAW files, r²SCAN's shifts differed on average from those of all-electron PySCF, whose whole core relaxes, by 0.03 eV for O (2%; 8 molecules; 0.05 eV in the final-state part alone), 0.05 eV for C (1%; 10 molecules; 0.03 eV in the final-state part alone) and 0.18 eV for Si (7%; 6 molecules; 0.11 eV in the final-state part alone). In tests on a few insulators and semiconductors, a line moved by 0.03 eV on average and 0.16 at most with the holes twice as far apart, at the same coverage (21 holes, in PBEsol); by 0.03 eV on average and 0.10 at most with a thicker slab (9 holes, in PBEsol); by 0.01 eV on average and 0.08 at most with a finer k-mesh (15 holes, in PBEsol); by 0.03 eV on average and 0.13 at most with a cutoff of 600 eV and exact projectors (9 holes, in r²SCAN). No shift of a surface species from a free molecule was checked against measurements, and such a one also has the error of the face's vacuum level. The lines are for this coverage, and include the field of the species in the other cells. In three PBEsol tests outside metals, a quarter of the coverage moved a line by 0.14 to 0.37 eV, or 14 to 27% of the species' change to the vacuum level. A line also depends on its structure: bonds 0.02 Å shorter moved one molecule's Hf 4f by 0.22 eV.", "substrate": {"about": "Its own lines are of a hole on one atom near the clean slab's middle, which is only 6 Å under its outermost atoms, moved by their initial-state shifts to the mean of that element's atoms there.", "binding_energy_eV": {"Si 2p3/2": {"r²SCAN": 104.93, "HSE06": 105.07, "PBEsol": 105.01}}, "standard_deviation_of_those_atoms'_levels_in_r²SCAN_eV": {"Si": 0.14}, "electronic_permittivity_in_the_slab's_middle_in_r²SCAN": 11.4, "change_of_the_vacuum_level_from_the_clean_face's_in_r²SCAN_eV": -0.37}, "lines": [{"line": "O 1s", "atom": "O1", "which_is": "O in C7H6O, bonded to C, and to Si of the surface", "atoms_like_it_with_itself": 1, "bond_lengths_ang": {"C": [1.44], "surface Si": [1.64]}, "height_over_the_clean_face's_outermost_heavy_atom_ang": -1.1, "binding_energy_eV": {"r²SCAN": 537.28, "HSE06": 537.29, "PBEsol": 537.33}, "shifts": [{"from": "free benzaldehyde's O bonded to C", "eV": {"r²SCAN": -0.12, "HSE06": -0.11, "PBEsol": -0.17}, "initial-state_part_in_r²SCAN_eV": 1.77, "final-state_part_in_r²SCAN_eV": -1.89}], "in_r²SCAN": {"bader_charge_without_and_with_the_hole_e": [-1.38, -0.82], "species'_gain_of_bader_electrons_with_the_hole": 0.29, "correction_for_the_hole's_images_already_included_eV": 2.76}}, {"line": "C 1s", "atom": "C2", "which_is": "C in C7H6O, bonded to H, O and C, and to Si of the surface", "atoms_like_it_with_itself": 1, "bond_lengths_ang": {"H": [1.1], "O": [1.44], "C": [1.5], "surface Si": [1.9]}, "height_over_the_clean_face's_outermost_heavy_atom_ang": -0.5, "binding_energy_eV": {"r²SCAN": 290.98, "HSE06": 291.1, "PBEsol": 290.97}, "shifts": [{"from": "free benzaldehyde's C bonded to H, O and C", "eV": {"r²SCAN": -2.05, "HSE06": -2.15, "PBEsol": -2.01}, "initial-state_part_in_r²SCAN_eV": 0.33, "final-state_part_in_r²SCAN_eV": -2.38}], "in_r²SCAN": {"bader_charge_without_and_with_the_hole_e": [-0.14, -0.88], "species'_gain_of_bader_electrons_with_the_hole": 0.36, "correction_for_the_hole's_images_already_included_eV": 2.83}}, {"line": "C 1s", "atom": "C3", "which_is": "C in C7H6O, bonded to 3 C", "atoms_like_it_with_itself": 1, "bond_lengths_ang": {"C": [1.39, 1.4, 1.5]}, "height_over_the_clean_face's_outermost_heavy_atom_ang": 0.9, "binding_energy_eV": {"r²SCAN": 289.65, "HSE06": 289.71, "PBEsol": 289.7}, "shifts": [{"from": "free benzaldehyde's C bonded to 3 C", "eV": {"r²SCAN": -1.14, "HSE06": -1.12, "PBEsol": -1.18}, "initial-state_part_in_r²SCAN_eV": 0.43, "final-state_part_in_r²SCAN_eV": -1.57}], "in_r²SCAN": {"bader_charge_without_and_with_the_hole_e": [-0.05, -1.22], "species'_gain_of_bader_electrons_with_the_hole": 0.2, "correction_for_the_hole's_images_already_included_eV": 3.19}}, {"line": "C 1s", "atom": "C4", "which_is": "C in C7H6O, bonded to H and 2 C", "atoms_like_it_with_itself": 5, "bond_lengths_ang": {"H": [1.08], "C": [1.39, 1.39]}, "height_over_the_clean_face's_outermost_heavy_atom_ang": 2.8, "binding_energy_eV": {"r²SCAN": 289.41, "HSE06": 289.47, "PBEsol": 289.44}, "shifts": [{"from": "free benzaldehyde's C bonded to H and 2 C (the mean of 5 such atoms, at 290.73 eV in r²SCAN, which lie from 290.63 to 290.79)", "eV": {"r²SCAN": -1.32, "HSE06": -1.31, "PBEsol": -1.37}, "initial-state_part_in_r²SCAN_eV": -0.09, "final-state_part_in_r²SCAN_eV": -1.23}], "in_r²SCAN": {"bader_charge_without_and_with_the_hole_e": [0.03, -1.24], "species'_gain_of_bader_electrons_with_the_hole": 0.15, "range_of_the_like_atoms'_initial-state_shifts_from_this_one_eV": [-0.03, 0.05], "correction_for_the_hole's_images_already_included_eV": 3.34}}, {"line": "Si 2p3/2", "atom": "Si5", "which_is": "surface Si bonded to Cl and 2 Si, and to C of the species", "atoms_like_it_with_itself": 1, "bond_lengths_ang": {"Cl": [2.04], "Si": [2.34, 2.37], "species C": [1.9]}, "height_over_the_clean_face's_outermost_heavy_atom_ang": -1.8, "binding_energy_eV": {"r²SCAN": 105.78, "HSE06": 105.92, "PBEsol": 105.75}, "shifts": [{"from": "the substrate's own line", "eV": {"r²SCAN": 0.85, "HSE06": 0.85, "PBEsol": 0.74}, "initial-state_part_in_r²SCAN_eV": 0.48, "final-state_part_in_r²SCAN_eV": 0.37}], "in_r²SCAN": {"bader_charge_without_and_with_the_hole_e": [1.32, 0.18], "correction_for_the_hole's_images_already_included_eV": 2.68}}, {"line": "Si 2p3/2", "atom": "Si6", "which_is": "surface Si bonded to Cl and 2 Si, and to O of the species", "atoms_like_it_with_itself": 1, "bond_lengths_ang": {"Cl": [2.04], "Si": [2.34, 2.36], "species O": [1.64]}, "height_over_the_clean_face's_outermost_heavy_atom_ang": -1.9, "binding_energy_eV": {"r²SCAN": 106.45, "HSE06": 106.59, "PBEsol": 106.36}, "shifts": [{"from": "the substrate's own line", "eV": {"r²SCAN": 1.53, "HSE06": 1.52, "PBEsol": 1.35}, "initial-state_part_in_r²SCAN_eV": 0.96, "final-state_part_in_r²SCAN_eV": 0.57}], "in_r²SCAN": {"bader_charge_without_and_with_the_hole_e": [1.5, 0.65], "correction_for_the_hole's_images_already_included_eV": 2.64}}], "agreement_of_the_functionals": {"shifts_whose_sign_they_agree_on": 6, "shifts_whose_sign_they_disagree_on": 0, "their_mean_span": "0.10 eV, or 9% of the shifts' mean size"}, "clean_face's_top_atoms'_binding_energies_in_r²SCAN_eV": ["Si bonded to Cl and 3 Si, 1.9 Å deep: 105.80", "Si bonded to 4 Si, 3.2 Å deep: 104.85"], "structure": {"about": "In Å, with z along the outward normal. The atoms with lines are numbered, and the rest of the species and the slab's nearest atoms follow.", "cell_ang": [[10.872, 0.0, 0.0], [0.0, 10.872, 0.0], [0.0, 0.0, 26.0]], "atoms": ["O1 0.00 0.00 0.00", "C2 -0.09 1.27 0.66", "C3 -0.59 1.15 2.07", "C4 -1.43 -0.18 3.90", "Si5 -1.15 2.14 -0.66", "Si6 1.35 -0.58 -0.73", "C -0.99 -0.08 2.58", "C -1.49 0.95 4.70", "C -1.09 2.18 4.19", "C -0.64 2.28 2.88", "H 0.91 1.75 0.69", "H -0.94 -0.96 1.96", "H -1.73 -1.14 4.28", "H -1.84 0.87 5.73", "H -1.12 3.06 4.82", "H -0.32 3.24 2.50", "Cl -2.37 3.44 0.33", "Cl 2.60 -1.01 0.83", "Si 0.16 3.44 -2.09", "Si 0.10 -2.07 -2.03", "Si 2.73 0.82 -2.02", "Si -2.52 0.69 -1.94", "Cl -1.24 -3.46 1.12", "Cl 1.39 4.82 1.07", "Si 1.95 4.33 -0.86", "Cl -4.04 -0.69 1.16", "Si 3.65 2.62 -0.80", "Cl 4.11 2.21 1.17", "Si -1.75 -2.88 -0.80"]}, "run_times": ["the ground state of a slab in VASP, in PBEsol and then r²SCAN, with its answer to a field (94 atoms): 422 s on 16 vCPUs (Intel Xeon).", "the ground state of a slab in VASP, in PBEsol and then r²SCAN and then HSE06 (94 atoms): 675 s on 16 vCPUs (AMD EPYC).", "a core hole of a slab in VASP, in PBEsol and then r²SCAN, 6 runs (94 atoms): 265 to 488 s each on 16 vCPUs (AMD EPYC, Intel Xeon).", "a core hole of a slab in VASP, in PBEsol and then r²SCAN and then HSE06, 6 runs (94 atoms): 381 to 587 s each on 16 vCPUs (AMD EPYC, Intel Xeon)."]}